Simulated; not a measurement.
{"formula": "C26H30N8O6S2", "space_group": "P-1", "property": "spin–orbit splittings at the band edges", "method": {"name": "r²SCAN with spin–orbit coupling", "program": "dft", "known_error": "In our tests on 11 semiconductors with no atom heavier than tellurium, r²SCAN's split-off energies were typically 5% under the measured ones (in Carrier and Wei, arXiv:cond-mat/0403409), while its gaps are usually too narrow, and its spin splittings have had only one test against measurement (Sakano et al., arXiv:1205.3005)."}, "notes": ["The bands, and so the gap, were made self-consistent with spin–orbit coupling, with no atom moved.", "The crystal has an inversion, which with time reversal keeps every level twofold, so no band's spins are split.", "Coordinates of k are in the reciprocal axes of the conventional cell.", "The remaining notes are on the crystal's structure and ground state.", "In a crystal of molecules, the gap in r²SCAN+rVV10 was typically 35 to 45% narrower than by G₀W₀ in our tests."], "values": {"r²SCAN_gap_without_the_coupling_eV": 2.05, "r²SCAN_gap_with_the_coupling_eV": 2.05, "valence_top_at": "near k = (0.42, 0.08, 0.25)", "conduction_bottom_at": "zone-boundary point k = (0.5, −0.5, 0)", "valence_spin_splitting_meV": 0, "valence_spin_splitting_coefficient_α_eV_Å": 0, "conduction_spin_splitting_meV": 0, "conduction_spin_splitting_coefficient_α_eV_Å": 0}, "structure": {"cell": {"a": 6.063, "b": 7.168, "c": 15.675, "alpha": 93.27, "beta": 95.19, "gamma": 95.9}, "sites": [["C", "2i", 0.0053, 0.0654, 0.1976], ["C", "2i", 0.0407, 0.9713, 0.9586], ["C", "2i", 0.0574, 0.7548, 0.5822], ["C", "2i", 0.0808, 0.0085, 0.1203], ["C", "2i", 0.159, 0.5781, 0.2141], ["C", "2i", 0.1956, 0.8571, 0.8013], ["C", "2i", 0.1875, 0.517, 0.1305], ["C", "2i", 0.2435, 0.8943, 0.9559], ["C", "2i", 0.3199, 0.8386, 0.8786], ["C", "2i", 0.3377, 0.6767, 0.2649], ["C", "2i", 0.3939, 0.5549, 0.0985], ["C", "2i", 0.4264, 0.3454, 0.8496], ["C", "2i", 0.4546, 0.2858, 0.7664], ["H", "2i", -0.0007, 0.5506, 0.2394], ["H", "2i", 0.0552, 0.0385, 0.5816], ["H", "2i", 0.0511, 0.4401, 0.0892], ["H", "2i", 0.1055, 0.049, 0.257], ["H", "2i", 0.1118, 0.4812, 0.5895], ["H", "2i", 0.2373, 0.9478, 0.1224], ["H", "2i", 0.24, 0.4103, 0.4202], ["H", "2i", 0.2509, 0.1678, 0.4051], ["H", "2i", 0.2565, 0.8128, 0.7413], ["H", "2i", 0.3178, 0.9614, 0.5884], ["H", "2i", 0.2684, 0.3144, 0.8758], ["H", "2i", 0.3283, 0.6265, 0.5551], ["H", "2i", 0.3452, 0.8775, 0.0146], ["H", "2i", 0.317, 0.2084, 0.7259], ["H", "2i", 0.4782, 0.781, 0.8788], ["O", "2i", 0.0672, 0.733, 0.381], ["O", "2i", 0.3924, 0.96, 0.3778], ["O", "2i", 0.4376, 0.6496, 0.4282], ["N", "2i", 0.1496, 0.9299, 0.5772], ["N", "2i", 0.1601, 0.2783, 0.4119], ["N", "2i", 0.1846, 0.6132, 0.5833], ["N", "2i", 0.405, 0.4864, 0.0131], ["S", "2i", 0.3061, 0.7602, 0.3711]], "relaxed_in": "r²SCAN+rVV10", "starting_structure": "a measured one from the Crystallography Open Database"}, "ground_state": {"method": "r²SCAN+rVV10", "program": "dft", "energy_above_hull_meV_per_atom": 179, "magnetic_order": "none"}, "notes_on_the_results": {"notes": ["Without the coupling, neither edge is a threefold level that lies clear of the other bands, so no split-off energy is given."]}, "run_times": {"this_property": ["r²SCAN single point, 2 runs (72 atoms): 6 s (16 k-points) and 17 s (60 k-points) on 16 vCPUs (AMD EPYC).", "r²SCAN single point with band energies, 2 runs (72 atoms, 16 k-points): 29 s (bands at 45 k-points) and 47 s (bands at 75 k-points) on 16 vCPUs (Intel Xeon).", "r²SCAN+SOC single point with band energies (72 atoms, 16 k-points, with a search for the band edges over many further k-points): 28 s on 16 vCPUs (AMD EPYC).", "Together these used 34 vCPU-minutes."]}}